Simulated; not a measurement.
{"formula": "HfAu3", "space_group": "Pmmn", "property": "relaxed structure and ground state", "method": {"name": "MS2", "program": "VASP 6.6.1", "in_general": "The crystal is relaxed with density functional theory in VASP, a plane-wave PAW code, using MS2, a meta-GGA functional, with spin. DFT starts from a learned potential's guess (PET-MAD or PET-OMat) where that lies near the starting structure, and from the starting structure too where the guess goes far. A few collinear magnetic orders are tried wherever a moment survives, and the relaxation keeps the starting symmetry unless such an order lowers it. All this is at 0 K, for perfectly ordered crystals, without zero-point energy, spin–orbit coupling, a Hubbard U or long-range dispersion forces. VASP gives the energies, forces and stresses, and our own optimiser moves the atoms and the cell, with the stress corrected for the finite cutoff. In our tests, runs on one structure settled in states up to 0.17 eV per atom apart, and volumes were up to 8% too small."}, "values": {"volume_Å3_per_atom": 17.42, "density_g_per_cm3": 18.33, "formation_energy_eV_per_atom": -0.522, "band_gap_eV": 0.0, "magnetic_order": "none"}, "structure": {"origin_choice": 2, "cell": {"a": 4.774, "b": 5.979, "c": 4.882}, "sites": [["Hf", "2a", 0.25, 0.25, 0.1611], ["Au", "2b", 0.25, 0.75, 0.1586], ["Au", "4e", 0.25, 0.5016, 0.6648]], "relaxed_in": "MS2", "starting_structure": "a calculated one from the Materials Project", "before_relaxation": {"space_group": "Pmmn", "origin_choice": 2, "cell": {"a": 4.835, "b": 6.029, "c": 4.912}, "sites": [["Hf", "2a", 0.25, 0.25, 0.1597], ["Au", "2b", 0.25, 0.75, 0.1541], ["Au", "4e", 0.25, 0.5019, 0.6632]]}}, "notes_on_the_results": {"notes": ["Relaxed HfAu₃: space group Pmmn, 8 atoms in the primitive cell, 17.42 Å³ per atom, 18.33 g/cm³", "Neighbours: Hf has 12 Au at 2.85 to 2.99 Å [anticuboctahedron]. Au1 has 8 Au (2 at 2.83, 2 at 2.88 and 4 at 2.95 Å) and 4 Hf (2 at 2.85 and 2 at 2.99 Å) [anticuboctahedron]. Au2 has 8 Au at 2.83 to 3.01 Å and 4 Hf (1 at 2.85, 1 at 2.88 and 2 at 2.94 Å) [anticuboctahedron].", "Formation energy: −0.522 eV per atom, from hcp Hf (space group P6_3/mmc) and fcc Au (space group Fm-3m).", "Magnetism: no moments. No lower state came from starting with parallel spins.", "Band gap (MS2): none, so it is a metal. The density of states at the Fermi level, averaged over about 0.1 eV, is 0.39 per eV per atom."]}, "run_times": {"this_calculation": ["VASP, MS2 single point, 3 runs (8 atoms, light settings): from 2.8 min (36 k-points, spin-polarised) to 7.2 min (160 k-points, spin-polarised) on 4 vCPUs (AMD EPYC), summing to 13 min.", "VASP, MS2 single point (8 atoms, 336 k-points): 3.0 min on 16 vCPUs (AMD EPYC).", "The learned potential PET-OMat, finite-difference Hessian to precondition DFT's relaxation, 2 runs (8 atoms): 12 to 14 s each on 4 vCPUs (AMD EPYC).", "VASP, MS2 relaxation, 2 runs (8 atoms): 5.0 min (150 k-points, 4 steps) and 12 min (336 k-points, 5 steps) on 16 vCPUs (AMD EPYC).", "VASP, MS2 single point with band energies (8 atoms, 336 k-points, bands at 174 k-points): 8.9 min on 16 vCPUs (AMD EPYC).", "Together these used 8.5 vCPU-hours."]}}